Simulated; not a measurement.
{"formula": "PrO(NO3)", "space_group": "Aem2", "property": "effective masses", "method": {"name": "r²SCAN+rVV10 without spin–orbit coupling or phonons, as the bare bands' conductivity masses, averaged over each edge's carriers at 300 K", "program": "Our DFT code and BoltzTraP2 26.3.1"}, "notes": ["The layers lie in the bc plane.", "A carrier's mass is the harmonic mean over directions.", "The distance to the next band is the least at one k-point, among the states within 0.1 eV of the edge.", "Real 4f levels, which are left out, can lie within the gap, and then take the place of a band edge.", "Values are capped at 50 mₑ. A heavier mass is only rough, and the interpolation's noise can make it far too light.", "Coordinates of k are in the reciprocal axes of the conventional cell.", "The remaining notes are on the crystal's structure and ground state.", "Pr is calculated as trivalent, with its 4f electrons held in the core, so their moment and levels are left out. Its PAW file is pslibrary's, regenerated with an added f projector that was set by agreement with VASP.", "Pr's filled 4f level can really lie above the anions' bands, and narrow the gap greatly.", "The gap in r²SCAN+rVV10 is usually too narrow, unless a real 4f level lies inside it."], "caution": "Some of these results are doubtful; see the notes after them.", "values": {"electron_mass_mₑ": 3.5, "electron_masses_by_direction_mₑ": {"along b": 2.0, "along c": 4.5, "along a": 7.3}, "electron_mass_within_layers_mₑ": 2.8, "electron_density_of_states_mass_mₑ": 3.3, "effective_density_of_conduction_states_at_300_K_per_cm3": 1.5e+20, "conduction_bottom_at": "zone-boundary point k = (0.5, 0, 1)", "distance_to_the_next_conduction_band_eV": 0.02, "hole_mass_mₑ": 3.8, "hole_masses_by_direction_mₑ": {"along b": 1.5, "along c": 8.8, "along a": "over 50"}, "hole_mass_within_layers_mₑ": 2.6, "hole_density_of_states_mass_mₑ": 8.4, "effective_density_of_valence_states_at_300_K_per_cm3": 6.1e+20, "valence_top_at": "near k = (0.46, 0, 0.57)", "distance_to_the_next_valence_band_eV": 0.11}, "structure": {"cell": {"a": 9.339, "b": 5.772, "c": 5.826}, "sites": [["Pr", "4c", 0.13, 0.25, 0], ["N", "4c", 0.3592, 0.25, 0.3952], ["O", "4a", 0, 0, 0.2413], ["O", "4c", 0.4614, 0.25, 0.5188], ["O", "8d", 0.2999, 0.0631, 0.3228]], "relaxed_in": "r²SCAN+rVV10", "starting_structure": "a calculated one, made by putting other elements into a structure from the Materials Project or the Crystallography Open Database and relaxing it with the learned potential PET-OMat"}, "ground_state": {"method": "r²SCAN+rVV10", "program": "our DFT code", "energy_above_hull_meV_per_atom": 37, "magnetic_order_without_4f_moments": "none"}, "notes_on_the_results": {"notes": ["Holes, whose edge lies at a point near k = (0.46, 0, 0.57): 1.52 mₑ along b, 8.76 along c and 91 along a, with a harmonic mean of 3.84. Within the layers the mass runs from 1.52 mₑ along b to 8.76 along c, with a harmonic mean of 2.60. Their density-of-states mass, with all bands and valleys, is 8.43 mₑ. At the edge's own wavevector, the next band lies 0.31 eV lower. Among the states within 0.1 eV of the edge, that vertical distance falls to about 0.11 eV.", "The remaining notes are on the crystal's structure and ground state.", "The crystal lies 37 meV per atom above another structure of this formula, one built by analogy with a form of YNO₄, in space group Pcca."], "on_the_method": {"known_error": "We have no test on bands as narrow as its electrons' and holes', whose masses depend strongly on the functional, and whose real carriers often hop as small polarons."}}, "run_times": {"this_property": ["Our DFT code, r²SCAN+rVV10 single point with band energies, 3 runs (12 atoms, 64 k-points): from 10 s (bands at 1 k-point) to 14 s (bands at 62 k-points) on 4 vCPUs (Intel Xeon), summing to 37 s.", "Our DFT code, r²SCAN+rVV10 single point with band energies, 4 runs (12 atoms, 64 k-points): from 8 s (bands at 266 k-points) to 46 s (bands at 253 k-points) on 16 vCPUs (Intel Xeon), summing to 77 s.", "BoltzTraP2, band interpolation and Boltzmann transport (12 atoms, 6 bands, 567 irreducible k-points): 27 s on 4 vCPUs (AMD EPYC).", "Together these used 25 vCPU-minutes."]}}